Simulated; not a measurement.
{"series": "Core levels after adsorption of ethyl compounds, EtX, on hydroxylated monoclinic HfO₂(001), with 7.6 bridging OH per nm²", "what_changes": "the head group X", "about": "These values are gathered from the members' own records, and the series may have further members that aren't given here. A pair of members is compared in the methods that have both. The methods disagree on it if two put it in opposite orders, each by more than any stated margin, and it's otherwise too close to tell if one is within that margin. Signs are counted likewise. A percentage is null where the mean size is within the margin. Agreement between methods doesn't show that they're right.", "quantities": [{"quantity": "shift of the named atom's line from the free molecule's, in eV", "methods_and_checks": ["Plane-wave PAW DFT in VASP 6.6.1, as the difference of total energies with and without a core hole, corrected on a surface for the hole's periodic images. Each functional takes the same structure, which r²SCAN+rVV10 in our DFT code relaxed, mostly from a learned potential's proposal. Each element's binding energies are tied to one measured line, so the functionals' agreement on their size shows little, and it's their changes between members that test them. The runs have a frozen core, and on our test molecules r²SCAN's 2p shifts of Al, Si, P and S were on average 6 to 7% larger than all-electron PySCF's, by up to 0.6 eV, and some metals' were off by as large a share or more. A small shift whose initial- and final-state parts nearly cancel can be off by a larger one. A member with unlike atoms of an element gives the sort that its note names. Unless the quantity names an element, that atom can be of another element from one member to the next, as the one that binds comes first. Outside metals each face has its own zero, its vacuum level, so a change of binding energy between faces includes that of their potentials, and spectra wouldn't show it as it stands. Members can differ in their site and coverage, and their own records have the known errors."], "members": [{"member": "EtOH", "note": "1s of O in EtOH, bonded to H and C, and to Hf of the surface; counted from free EtOH's O bonded to H and C; its sort is unchecked against measurements", "r²SCAN": -0.24, "HSE06": -0.21, "PBEsol": -0.32}, {"member": "EtSH", "note": "2p3/2 of S in EtSH, bonded to H and C, and to Hf of the surface; counted from free EtSH's S bonded to H and C; its sort is unchecked against measurements", "r²SCAN": -0.17, "HSE06": -0.13, "PBEsol": -0.25}], "agreement": {"margin": 0.1, "all methods": {"on_each_member's_sign": {"agree": 2, "disagree": 0}, "on_each_pair's_order": {"agree": 0, "disagree": 0, "too_close_to_tell": 1}}, "HSE06 against r²SCAN": {"on_each_member's_sign": {"agree": 2, "disagree": 0}, "on_each_pair's_order": {"agree": 0, "disagree": 0, "too_close_to_tell": 1}, "mean_difference": 0.035, "mean_absolute_difference_as_percent_of_the_mean_size": 17.1, "mean_absolute_difference_in_changes_between_members_as_percent_of_their_mean_size": null}, "PBEsol against r²SCAN": {"on_each_member's_sign": {"agree": 2, "disagree": 0}, "on_each_pair's_order": {"agree": 0, "disagree": 0, "too_close_to_tell": 1}, "mean_difference": -0.08, "mean_absolute_difference_as_percent_of_the_mean_size": 39.0, "mean_absolute_difference_in_changes_between_members_as_percent_of_their_mean_size": null}}}, {"quantity": "C 1s binding energy from the clean face's vacuum level, in eV", "methods_and_checks": ["Plane-wave PAW DFT in VASP 6.6.1, as the difference of total energies with and without a core hole, corrected on a surface for the hole's periodic images. Each functional takes the same structure, which r²SCAN+rVV10 in our DFT code relaxed, mostly from a learned potential's proposal. Each element's binding energies are tied to one measured line, so the functionals' agreement on their size shows little, and it's their changes between members that test them. The runs have a frozen core, and on our test molecules r²SCAN's 2p shifts of Al, Si, P and S were on average 6 to 7% larger than all-electron PySCF's, by up to 0.6 eV, and some metals' were off by as large a share or more. A small shift whose initial- and final-state parts nearly cancel can be off by a larger one. A member with unlike atoms of an element gives the sort that its note names. Unless the quantity names an element, that atom can be of another element from one member to the next, as the one that binds comes first. Outside metals each face has its own zero, its vacuum level, so a change of binding energy between faces includes that of their potentials, and spectra wouldn't show it as it stands. Members can differ in their site and coverage, and their own records have the known errors."], "members": [{"member": "EtOH", "note": "1s of C in EtOH, bonded to 2 H, O and C; its sort is unchecked against measurements", "r²SCAN": 292.12, "HSE06": 292.2, "PBEsol": 292.04}, {"member": "EtSH", "note": "1s of C in EtSH, bonded to 2 H, C and S; its sort is unchecked against measurements", "r²SCAN": 290.88, "HSE06": 290.96, "PBEsol": 290.85}], "agreement": {"margin": 0.1, "all methods": {"on_each_member's_sign": {"agree": 2, "disagree": 0}, "on_each_pair's_order": {"agree": 1, "disagree": 0}}, "HSE06 against r²SCAN": {"on_each_member's_sign": {"agree": 2, "disagree": 0}, "on_each_pair's_order": {"agree": 1, "disagree": 0}, "mean_difference": 0.08, "mean_absolute_difference_as_percent_of_the_mean_size": 0.0, "mean_absolute_difference_in_changes_between_members_as_percent_of_their_mean_size": 0.0}, "PBEsol against r²SCAN": {"on_each_member's_sign": {"agree": 2, "disagree": 0}, "on_each_pair's_order": {"agree": 1, "disagree": 0}, "mean_difference": -0.055, "mean_absolute_difference_as_percent_of_the_mean_size": 0.0, "mean_absolute_difference_in_changes_between_members_as_percent_of_their_mean_size": 4.0}}}, {"quantity": "shift from the substrate's own line, of a surface atom that the species has changed, in eV", "methods_and_checks": ["Plane-wave PAW DFT in VASP 6.6.1, as the difference of total energies with and without a core hole, corrected on a surface for the hole's periodic images. Each functional takes the same structure, which r²SCAN+rVV10 in our DFT code relaxed, mostly from a learned potential's proposal. Each element's binding energies are tied to one measured line, so the functionals' agreement on their size shows little, and it's their changes between members that test them. The runs have a frozen core, and on our test molecules r²SCAN's 2p shifts of Al, Si, P and S were on average 6 to 7% larger than all-electron PySCF's, by up to 0.6 eV, and some metals' were off by as large a share or more. A small shift whose initial- and final-state parts nearly cancel can be off by a larger one. A member with unlike atoms of an element gives the sort that its note names. Unless the quantity names an element, that atom can be of another element from one member to the next, as the one that binds comes first. Outside metals each face has its own zero, its vacuum level, so a change of binding energy between faces includes that of their potentials, and spectra wouldn't show it as it stands. Members can differ in their site and coverage, and their own records have the known errors."], "members": [{"member": "EtOH", "note": "4f7/2 of surface Hf bonded to 6 O, and to O of the species; its sort is unchecked against measurements", "r²SCAN": 0.06, "HSE06": 0.07, "PBEsol": 0.06}, {"member": "EtSH", "note": "4f7/2 of surface Hf bonded to 6 O, and to S of the species; its sort is unchecked against measurements", "r²SCAN": -0.06, "HSE06": -0.05, "PBEsol": -0.05}], "agreement": {"margin": 0.1, "all methods": {"on_each_member's_sign": {"agree": 0, "disagree": 0, "too_close_to_tell": 2}, "on_each_pair's_order": {"agree": 1, "disagree": 0}}, "HSE06 against r²SCAN": {"on_each_member's_sign": {"agree": 0, "disagree": 0, "too_close_to_tell": 2}, "on_each_pair's_order": {"agree": 1, "disagree": 0}, "mean_difference": 0.01, "mean_absolute_difference_as_percent_of_the_mean_size": null, "mean_absolute_difference_in_changes_between_members_as_percent_of_their_mean_size": 0.0}, "PBEsol against r²SCAN": {"on_each_member's_sign": {"agree": 0, "disagree": 0, "too_close_to_tell": 2}, "on_each_pair's_order": {"agree": 1, "disagree": 0}, "mean_difference": 0.005, "mean_absolute_difference_as_percent_of_the_mean_size": null, "mean_absolute_difference_in_changes_between_members_as_percent_of_their_mean_size": 8.3}}}]}